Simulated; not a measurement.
{"material": "amorphous Hf₀.₆Ti₀.₄O₁.₄₅N₀.₃₆ on monolayer MoS₂", "family": "amorphous insulators on monolayer channels", "design": {"channel": "MoS2", "host": "Hf", "guest": "Ti", "share": 0.4, "nitrogen": 0.2}, "what": "one periodic stack of amorphous Hf₀.₆Ti₀.₄O₁.₄₅N₀.₃₆ and monolayer MoS₂, with two interfaces", "formula": "Hf24Mo12Ti16H8N16O60S24", "method": "A stack is periodic, with one perfect trigonal prismatic sheet of 12 formula units between the two faces of a film of the insulator. The film was melted and quenched alone by the learned potential PET-MAD, with every mass set to 25 u, and four hydrogens on each face, which extra anions balance (two H₂O in an oxide). Restraints kept it within 21 Å, the anions apart, and each hydrogen on an anion near its face. That potential, with D3's dispersion, laid the sheet on the film and set the stack's height. Then r²SCAN+rVV10 relaxed its atoms for up to about eight steps at Γ, and r²SCAN at one other k-point lined up the sheet and the film's middle by the potentials at their atoms. The insulator's edges are medians over 6 cells of the glass alone, which PET-MAD quenched and r²SCAN relaxed. They are from PBE0 with 1/ε∞ of exact exchange, in one snapshot of PET-MAD's zero-point and 300 K vibrations. The sheet is cut from the 2H crystal, as r²SCAN+rVV10 relaxes that. Its edges are the free sheet's in HSE06, each moved as spin–orbit coupling moves r²SCAN's. The code is our DFT code, but for the crystal, the spin–orbit shifts and the glass's ε∞, which are VASP's.", "check_against_measurements": {"summary": "This method failed its check, against 20 barriers for holes by photoemission on MoS₂ and WS₂ of one or more layers. A change of insulator was 1.31 eV off (root mean square), where 0.5 was allowed and predicting no change gives 1.28. The values were 1.0 eV off, and the worst, one each of TiO₂ and ZnO, 2.5 eV. Three changes of channel on silica were 0.95 eV off, against 0.57. Six conduction edges by internal photoemission were from 0.4 eV too low to 1.4 eV too high. These figures are from before hydrogen was tethered to the anions in the melt. The channel's gap, which the barrier for electrons subtracts, is unchecked, as are the density, the permittivity and the bonds.", "properties": {}}, "caveats": ["The barriers rest on the dipoles of the film's faces, which the potential and the assumed amount of hydrogen set, and the standard errors leave that out. The potential feels no long-range field, and nothing keeps a film unpolarised. So a stack's barriers are for the film's middle, between faces whose own can differ by 2 eV. An insulator that is grown on a sheet may meet it quite differently, and its screening of the sheet's gap isn't included.", "A stack has a gap if r²SCAN gives it over 0.3 eV at its one k-point. The others are averaged in, and the mean is unsound if they are the majority.", "By our own rule, a cell is partly crystallised if its cations' strongest Bragg peak is over half a perfect crystal's. Glassy ones have 0.15 to 0.4 of it, and some lie between.", "The hybrid's gaps of these glasses can miss those of real films by about 2 eV either way. Silica's is 9.9 eV against a measured 8.9 (Afanas'ev and Stesmans, 2000).", "The quick quench leaves defects in some films, such as molecules of water, or silicon with under four anions."], "against_photoemission": "This very pair wasn't compared. In the check's Hf₀.₆₄Al₀.₃₆O₁.₈₂ on multilayer MoS₂, the barrier for holes is 0.34 eV below one group's measured value. In the check's HfO₂ on multilayer MoS₂, the barrier for holes is 0.19 eV above the median of 2 series of measurements (whose values span 0.2 eV). Nitrogen moves the valence edge, and this design may miss by another amount.", "this_stack": {"electron_barrier_ev": 1.195, "hole_barrier_ev": 0.744, "r2scan_gap_at_one_k_point_ev": 2.131}, "mean_of_all_stacks": {"electron_barrier_ev": 1.142, "hole_barrier_ev": 0.796, "percent_with_a_gap": 100.0}, "partly_crystallised": false, "strongest_bragg_peak_of_the_cations": 0.186, "closest_pair_across_without_hydrogen": {"atoms": "S–O", "angstrom": 3.07}, "hydrogens_on_no_anion": 0, "oxygens_with_two_or_more_hydrogens": 0, "quench_ps": 14.4, "structure_from_learned_potential": {"lattice_angstrom": [[11.0, 0.0, 0.0], [-5.5, 9.526, 0.0], [0.0, 0.0, 24.101]], "sites_fractional": [["Mo", 0.1467, 0.6556, 0.0674], ["S", 0.8134, 0.3219, 0.0032], ["S", 0.8147, 0.3229, 0.1322], ["Mo", 0.3132, 0.9887, 0.0673], ["S", 0.9807, 0.6548, 0.0027], ["S", 0.9813, 0.657, 0.1322], ["Mo", 0.147, 0.1557, 0.0666], ["S", 0.8133, 0.8225, 0.0019], ["S", 0.8116, 0.82, 0.1298], ["Mo", 0.3132, 0.4888, 0.067], ["S", 0.9804, 0.1563, 0.0023], ["S", 0.9811, 0.1568, 0.1309], ["Mo", 0.4791, 0.8219, 0.0678], ["S", 0.1468, 0.4891, 0.0027], ["S", 0.1471, 0.4892, 0.1317], ["Mo", 0.4794, 0.3218, 0.0675], ["S", 0.1478, 0.9892, 0.0022], ["S", 0.1469, 0.9896, 0.1309], ["Mo", 0.6458, 0.6562, 0.0665], ["S", 0.3142, 0.3229, 0.0025], ["S", 0.3125, 0.3223, 0.1315], ["Mo", 0.8136, 0.9889, 0.0666], ["S", 0.4791, 0.6561, 0.0026], ["S", 0.4797, 0.655, 0.1318], ["Mo", 0.6465, 0.1558, 0.0681], ["S", 0.3133, 0.8223, 0.003], ["S", 0.3124, 0.8224, 0.1322], ["Mo", 0.8154, 0.4897, 0.0678], ["S", 0.4802, 0.1553, 0.0033], ["S", 0.4793, 0.1558, 0.1323], ["Mo", 0.9806, 0.822, 0.0665], ["S", 0.6483, 0.4901, 0.0042], ["S", 0.6472, 0.4903, 0.1317], ["Mo", 0.9807, 0.3226, 0.0672], ["S", 0.6447, 0.9893, 0.0037], ["S", 0.6475, 0.9889, 0.1323], ["Hf", 0.1951, 0.2699, 0.6524], ["N", 0.3546, 0.7677, 0.5947], ["O", 0.8302, 0.587, 0.3135], ["Hf", 0.398, 0.176, 0.5336], ["Hf", 0.3507, 0.9099, 0.6591], ["Ti", 0.7244, 0.0663, 0.826], ["Hf", 0.9901, 0.5561, 0.3242], ["O", 0.832, 0.5036, 0.5102], ["Ti", 0.1199, 0.9256, 0.581], ["Ti", 0.6086, 0.314, 0.8217], ["N", 0.7008, 0.9568, 0.7676], ["Hf", 0.7547, 0.5484, 0.7346], ["O", 0.9994, 0.8869, 0.3473], ["O", 0.4153, 0.1913, 0.7928], ["N", 0.3936, 0.587, 0.5059], ["O", 0.6415, 0.5826, 0.543], ["Ti", 0.3261, 0.6578, 0.7739], ["N", 0.9418, 0.9441, 0.2383], ["Ti", 0.552, 0.4931, 0.6082], ["O", 0.4129, 0.7696, 0.7018], ["N", 0.0843, 0.1786, 0.3237], ["O", 0.7879, 0.4149, 0.7937], ["O", 0.2294, 0.1994, 0.7227], ["O", 0.328, 0.0328, 0.6014], ["Hf", 0.1267, 0.7696, 0.803], ["O", 0.0787, 0.7732, 0.5287], ["N", 0.2387, 0.9295, 0.7375], ["Hf", 0.611, 0.9115, 0.3446], ["N", 0.221, 0.4355, 0.7954], ["Ti", 0.7173, 0.3158, 0.5421], ["O", 0.9094, 0.1201, 0.4203], ["O", 0.8997, 0.2105, 0.7992], ["Ti", 0.0378, 0.6182, 0.6749], ["N", 0.5293, 0.6686, 0.6214], ["O", 0.1705, 0.5808, 0.7088], ["O", 0.1169, 0.5054, 0.4919], ["Hf", 0.8335, 0.7083, 0.3733], ["O", 0.0762, 0.0214, 0.6436], ["O", 0.3904, 0.3303, 0.4928], ["O", 0.5902, 0.3515, 0.8913], ["O", 0.3993, 0.5077, 0.3981], ["O", 0.8575, 0.0119, 0.5241], ["O", 0.1319, 0.8099, 0.6429], ["O", 0.63, 0.4209, 0.4184], ["O", 0.502, 0.0558, 0.7067], ["Hf", 0.7532, 0.0868, 0.4767], ["Hf", 0.2759, 0.151, 0.3414], ["Ti", 0.6186, 0.2503, 0.4105], ["O", 0.0876, 0.8422, 0.8682], ["O", 0.7657, 0.2384, 0.5989], ["Ti", 0.2992, 0.8817, 0.3043], ["Ti", 0.3344, 0.5933, 0.6513], ["Hf", 0.0429, 0.0883, 0.468], ["O", 0.8019, 0.0699, 0.3097], ["N", 0.5813, 0.1802, 0.4899], ["O", 0.3147, 0.9964, 0.4863], ["O", 0.4548, 0.1628, 0.378], ["Hf", 0.444, 0.9403, 0.4482], ["Ti", 0.9194, 0.9775, 0.3108], ["O", 0.3861, 0.3357, 0.3102], ["O", 0.7444, 0.9897, 0.8889], ["Hf", 0.1369, 0.859, 0.4399], ["O", 0.1528, 0.7103, 0.2875], ["Hf", 0.6183, 0.7919, 0.7096], ["N", 0.0031, 0.5441, 0.6045], ["O", 0.736, 0.8196, 0.342], ["O", 0.5725, 0.4465, 0.7803], ["O", 0.0225, 0.2788, 0.7006], ["O", 0.6725, 0.5006, 0.6587], ["O", 0.1389, 0.2913, 0.4867], ["N", 0.9744, 0.7048, 0.7347], ["O", 0.5726, 0.3268, 0.5759], ["O", 0.5678, 0.9095, 0.5081], ["O", 0.9116, 0.8296, 0.5802], ["Ti", 0.4919, 0.7458, 0.5552], ["O", 0.8562, 0.2866, 0.4973], ["Hf", 0.8451, 0.6958, 0.5127], ["O", 0.9603, 0.3837, 0.2869], ["O", 0.2723, 0.0233, 0.2825], ["O", 0.4876, 0.6727, 0.7823], ["Hf", 0.8958, 0.07, 0.7321], ["Ti", 0.901, 0.998, 0.6011], ["O", 0.4711, 0.9014, 0.2907], ["Hf", 0.9579, 0.3443, 0.6274], ["Hf", 0.9426, 0.2523, 0.3449], ["N", 0.1939, 0.4559, 0.6016], ["N", 0.6341, 0.0535, 0.4042], ["Ti", 0.4231, 0.0334, 0.7735], ["Hf", 0.1697, 0.6486, 0.5505], ["O", 0.9632, 0.8708, 0.4632], ["Ti", 0.2661, 0.4011, 0.5351], ["N", 0.9796, 0.654, 0.4113], ["O", 0.1584, 0.0747, 0.5377], ["O", 0.9012, 0.4301, 0.6993], ["O", 0.339, 0.8268, 0.8061], ["Hf", 0.5267, 0.5081, 0.4546], ["Ti", 0.0712, 0.9039, 0.7085], ["Hf", 0.3595, 0.3684, 0.7635], ["O", 0.8228, 0.3388, 0.3858], ["O", 0.3484, 0.327, 0.5933], ["O", 0.7251, 0.707, 0.7325], ["Hf", 0.9464, 0.4673, 0.4483], ["O", 0.719, 0.6827, 0.4462], ["O", 0.2829, 0.8919, 0.3803], ["O", 0.4489, 0.7765, 0.3977], ["N", 0.3596, 0.4618, 0.6918], ["O", 0.0963, 0.5801, 0.8148], ["N", 0.7854, 0.9601, 0.6605], ["O", 0.592, 0.1257, 0.8239], ["O", 0.0125, 0.1939, 0.602], ["Hf", 0.2888, 0.5925, 0.4279], ["O", 0.2652, 0.7522, 0.4701], ["Hf", 0.0063, 0.4075, 0.7677], ["O", 0.1796, 0.074, 0.4174], ["O", 0.9889, 0.9687, 0.7558], ["O", 0.0972, 0.481, 0.3846], ["H", 0.9168, 0.9885, 0.2068], ["H", 0.4032, 0.4194, 0.3298], ["H", 0.1183, 0.2231, 0.2851], ["H", 0.9962, 0.8977, 0.2252], ["H", 0.2144, 0.4366, 0.8379], ["H", 0.6375, 0.4204, 0.9202], ["H", 0.7481, 0.9048, 0.8937], ["H", 0.0993, 0.8807, 0.9048]]}, "structure_after_r2scan": {"lattice_angstrom": [[11.0, 0.0, 0.0], [-5.5, 9.526, 0.0], [0.0, 0.0, 24.101]], "sites_fractional": [["Mo", 0.1034, 0.6594, 0.0665], ["S", 0.7709, 0.3258, 0.002], ["S", 0.77, 0.3259, 0.1317], ["Mo", 0.2712, 0.9927, 0.0656], ["S", 0.9365, 0.6582, 0.0014], ["S", 0.937, 0.6599, 0.1314], ["Mo", 0.1033, 0.1597, 0.0657], ["S", 0.7692, 0.8256, 0.0013], ["S", 0.7684, 0.8254, 0.1299], ["Mo", 0.2699, 0.4926, 0.0664], ["S", 0.9367, 0.1605, 0.0015], ["S", 0.9368, 0.1585, 0.1313], ["Mo", 0.4366, 0.826, 0.0666], ["S", 0.103, 0.4924, 0.0018], ["S", 0.1037, 0.4931, 0.1316], ["Mo", 0.4363, 0.3252, 0.0662], ["S", 0.1035, 0.9924, 0.0008], ["S", 0.1055, 0.9935, 0.1295], ["Mo", 0.6022, 0.6591, 0.0662], ["S", 0.2703, 0.3265, 0.0012], ["S", 0.2695, 0.3253, 0.131], ["Mo", 0.7697, 0.9932, 0.0658], ["S", 0.4359, 0.6594, 0.0014], ["S", 0.4362, 0.6591, 0.1314], ["Mo", 0.6033, 0.1595, 0.0666], ["S", 0.2703, 0.825, 0.0013], ["S", 0.2703, 0.8268, 0.1312], ["Mo", 0.7704, 0.4926, 0.0667], ["S", 0.4376, 0.1595, 0.0011], ["S", 0.4361, 0.1587, 0.1312], ["Mo", 0.9365, 0.8254, 0.0658], ["S", 0.6035, 0.4934, 0.0024], ["S", 0.6027, 0.4923, 0.1312], ["Mo", 0.937, 0.326, 0.0669], ["S", 0.6022, 0.9929, 0.0017], ["S", 0.6036, 0.9928, 0.1313], ["Hf", 0.2135, 0.2759, 0.6532], ["N", 0.3735, 0.7727, 0.5946], ["O", 0.8489, 0.5597, 0.315], ["Hf", 0.408, 0.175, 0.5324], ["Hf", 0.3672, 0.9147, 0.6582], ["Ti", 0.7446, 0.0771, 0.828], ["Hf", 0.0062, 0.5249, 0.3172], ["O", 0.8409, 0.4944, 0.5141], ["Ti", 0.1297, 0.9273, 0.5829], ["Ti", 0.627, 0.3186, 0.8218], ["N", 0.7258, 0.9638, 0.7716], ["Hf", 0.7718, 0.5497, 0.7338], ["O", 0.9985, 0.8567, 0.3564], ["O", 0.4367, 0.2017, 0.7905], ["N", 0.4098, 0.5959, 0.5062], ["O", 0.6572, 0.5756, 0.5423], ["Ti", 0.3471, 0.6643, 0.774], ["N", 0.9443, 0.8934, 0.2414], ["Ti", 0.5704, 0.4929, 0.6075], ["O", 0.4345, 0.7725, 0.7015], ["N", 0.0714, 0.1422, 0.3235], ["O", 0.805, 0.4138, 0.793], ["O", 0.2404, 0.2072, 0.7254], ["O", 0.3457, 0.0328, 0.5998], ["Hf", 0.1438, 0.7721, 0.8035], ["O", 0.0975, 0.7804, 0.5316], ["N", 0.2545, 0.9364, 0.7387], ["Hf", 0.6122, 0.8875, 0.3403], ["N", 0.2416, 0.446, 0.7949], ["Ti", 0.7313, 0.3128, 0.5419], ["O", 0.9262, 0.12, 0.4211], ["O", 0.9207, 0.218, 0.8012], ["Ti", 0.0557, 0.6223, 0.6753], ["N", 0.547, 0.6694, 0.6174], ["O", 0.1895, 0.5913, 0.7102], ["O", 0.1326, 0.5138, 0.4917], ["Hf", 0.8209, 0.6639, 0.3749], ["O", 0.0911, 0.0253, 0.6458], ["O", 0.4091, 0.3355, 0.4921], ["O", 0.616, 0.3551, 0.8937], ["O", 0.4108, 0.5155, 0.4], ["O", 0.8671, 0.0201, 0.5266], ["O", 0.1491, 0.8157, 0.6445], ["O", 0.6489, 0.4392, 0.4089], ["O", 0.5189, 0.0579, 0.7065], ["Hf", 0.7621, 0.085, 0.4744], ["Hf", 0.2723, 0.135, 0.3415], ["Ti", 0.6336, 0.2605, 0.4074], ["O", 0.1047, 0.8499, 0.8667], ["O", 0.7857, 0.2409, 0.5987], ["Ti", 0.2989, 0.8674, 0.3004], ["Ti", 0.3604, 0.5998, 0.6502], ["Hf", 0.058, 0.0952, 0.4724], ["O", 0.7975, 0.0257, 0.2996], ["N", 0.5983, 0.185, 0.4828], ["O", 0.326, 0.0051, 0.4808], ["O", 0.4651, 0.1478, 0.3805], ["Hf", 0.4535, 0.9547, 0.4384], ["Ti", 0.9207, 0.9379, 0.3127], ["O", 0.3843, 0.3275, 0.3207], ["O", 0.7567, 0.0014, 0.8933], ["Hf", 0.1379, 0.8607, 0.4384], ["O", 0.1588, 0.6937, 0.2807], ["Hf", 0.6401, 0.8023, 0.713], ["N", 0.0259, 0.5504, 0.6046], ["O", 0.7331, 0.7875, 0.3425], ["O", 0.5947, 0.4547, 0.7829], ["O", 0.0411, 0.287, 0.7019], ["O", 0.6905, 0.4971, 0.6583], ["O", 0.1555, 0.2997, 0.4909], ["N", 0.9912, 0.7072, 0.7359], ["O", 0.5839, 0.3169, 0.5751], ["O", 0.5759, 0.9158, 0.5021], ["O", 0.9251, 0.8339, 0.5811], ["Ti", 0.5101, 0.7565, 0.553], ["O", 0.8702, 0.2842, 0.4957], ["Hf", 0.863, 0.6945, 0.5107], ["O", 0.9694, 0.3455, 0.2877], ["O", 0.2772, 0.0137, 0.2804], ["O", 0.5098, 0.6826, 0.7846], ["Hf", 0.9206, 0.0802, 0.7348], ["Ti", 0.9143, 0.0021, 0.6028], ["O", 0.4715, 0.8861, 0.2886], ["Hf", 0.9761, 0.3493, 0.628], ["Hf", 0.9012, 0.196, 0.3449], ["N", 0.2138, 0.4583, 0.6034], ["N", 0.6633, 0.055, 0.3941], ["Ti", 0.4383, 0.0386, 0.7726], ["Hf", 0.1885, 0.6599, 0.5494], ["O", 0.9827, 0.8867, 0.4725], ["Ti", 0.2867, 0.409, 0.5375], ["N", 0.9642, 0.6549, 0.4303], ["O", 0.1793, 0.0841, 0.5408], ["O", 0.9191, 0.436, 0.699], ["O", 0.3561, 0.8308, 0.805], ["Hf", 0.5397, 0.5152, 0.4557], ["Ti", 0.0848, 0.9075, 0.7102], ["Hf", 0.3791, 0.3752, 0.7642], ["O", 0.8422, 0.3428, 0.3839], ["O", 0.3675, 0.3307, 0.5938], ["O", 0.7422, 0.7085, 0.7292], ["Hf", 0.9588, 0.4675, 0.4496], ["O", 0.7311, 0.6902, 0.4492], ["O", 0.2788, 0.8847, 0.3761], ["O", 0.4554, 0.7817, 0.3959], ["N", 0.3844, 0.469, 0.6923], ["O", 0.1097, 0.5826, 0.8173], ["N", 0.8052, 0.97, 0.6644], ["O", 0.6064, 0.1289, 0.8237], ["O", 0.0306, 0.1976, 0.6039], ["Hf", 0.3012, 0.6033, 0.4293], ["O", 0.2822, 0.7653, 0.4692], ["Hf", 0.0236, 0.4145, 0.7684], ["O", 0.1859, 0.0782, 0.4174], ["O", 0.0048, 0.9707, 0.7588], ["O", 0.1169, 0.5209, 0.3852], ["H", 0.9203, 0.9389, 0.21], ["H", 0.3966, 0.4077, 0.3426], ["H", 0.0975, 0.1901, 0.2853], ["H", 0.0019, 0.8504, 0.2285], ["H", 0.2323, 0.4472, 0.8372], ["H", 0.6511, 0.4429, 0.9131], ["H", 0.7529, 0.9129, 0.8985], ["H", 0.0829, 0.8835, 0.8998]]}, "definitions": "The barrier for holes is the channel's valence edge less the insulator's, and that for electrons is the insulator's conduction edge less the channel's. By our own rule, the glass's valence edge passes over one filled level for every 20 anions, which in oxides usually puts it 0.2 to 0.7 eV under the highest, and with nitrogen can put it further. Its conduction edge passes over up to as many empty levels that are spread over fewer than ten atoms.", "run_times": ["r²SCAN and HSE06 on the channel in our DFT code, 2 runs (3 to 12 atoms): 8 to 30 s each on 16 vCPUs (AMD EPYC, Intel Xeon).", "melt, quench and vibrations of the glass with PET-MAD, 6 runs (104 atoms): 2,170 to 2,314 s each on 4 vCPUs (AMD EPYC).", "r²SCAN relaxation of the glass in our DFT code, 6 runs (104 atoms): 270 to 651 s each on 16 vCPUs (AMD EPYC, Intel Xeon).", "levels of the glass in our DFT code, once with HSE06 and twice with dielectric-dependent PBE0, 6 runs (104 atoms): 491 to 787 s each on 16 vCPUs (AMD EPYC).", "melt and quench of the film with PET-MAD, 16 runs (124 atoms): 1,857 to 2,975 s each on 4 vCPUs (AMD EPYC).", "relaxation of the sheet on the film with PET-MAD and D3, 16 runs (160 atoms): 439 to 855 s each on 4 vCPUs (AMD EPYC).", "r²SCAN+rVV10 relaxation of the stack in our DFT code, 16 runs (160 atoms): 104 to 198 s each on 16 vCPUs (AMD EPYC, Intel Xeon)."]}